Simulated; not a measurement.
{"material": "amorphous SiO₂/largely crystalline HfO₂ with an oxide layer of 75% Ga and 25% La", "family": "dipole layers between amorphous silica and largely crystalline hafnia", "design": {"dopant": "Ga", "codopant": "La", "share": 25}, "added_cations_1e14_per_cm2": {"Ga": 5.44, "La": 1.81}, "method": "Learned potentials made this structure. NEP89 quenched the two films, and PET-MAD relaxed them, and then, with every mass set to 25 u, melted the middle of the stack at 5000 K, held it at 3200 K for 4.5 ps, cooled it to 1400 K in 9 ps and then to 100 K, and relaxed it. r²SCAN at 500 eV (PAW, Γ point, dipole correction) then relaxed it for up to 12 steps, towards 0.12 eV/Å. Atoms tagged 0 stayed where the potentials put them, and those tagged 2 moved as one body. The undoped stacks' and crystalline oxides' values were calculated beforehand in the DFT code, with the same PAW files. A threshold shift is the vacuum step of a blank, which is the same stack with a layer of HfO₂, less this stack's.", "check_against_measurements": "This method missed its check: for six elements, differences between mean shifts were 0.32 V off, where 0.25 was allowed and predicting no change gives 0.44. That supports a large change's direction, and not its size. The other quantities are unchecked. No measured shift was compared for Ga.", "limits": "There is no silicon channel, gate metal or fixed charge, and the layer was put at the interface by hand. The potentials have no explicit long-range electrostatics. PET-MAD's energies favour large dipoles more than r²SCAN's do, so it probably exaggerates differences between layers. The slab's free faces can set its gap. The melt's height is fixed by an assumed volume for each oxide, which the added thickness mostly repeats.", "note": "This is one small glass. Its step scatters from glass to glass by 0.6 to 1.2 V, depending on the layer, so only the mean of many is a prediction. A state's shares are as the DFT code divides it among the atoms, and another division would give other shares.", "zero_of_the_shifts": "The blank only adds HfO₂ to HfO₂, which should shift nothing, yet its vacuum step lies 0.26 ± 0.05 V from that of the stack with no layer, for an unknown cause. So the zero of these shifts is unsure by about that much, and those from the blank were mostly more negative than the measured ones. This layer's mean shift is negative from the blank and positive from the stack with no layer, so the calculation doesn't show which way it moves a threshold.", "threshold_shift_of_all_cells_V": {"mean": -0.151, "standard_error": 0.07, "cells": 128, "mean_from_the_stack_with_no_layer": 0.114}, "r2SCAN": {"vacuum_step_hafnia_less_silica_eV": -0.269, "slab_gap_eV": 3.18, "highest_filled_state_shares": {"Si": 0.0, "O": 0.95, "Hf": 0.03, "La": 0.0, "Ga": 0.01}, "lowest_empty_state_shares": {"Si": 0.06, "O": 0.52, "Hf": 0.02, "La": 0.07, "Ga": 0.35}, "threshold_shift_V": -1.124, "largest_force_left_eV_per_angstrom": 0.117, "dopants": {"Ga": {"effective_coordination_number": 3.75, "oxygen_bond_angstrom": 1.841, "share_of_its_oxygens_on_Si": 0.62, "share_of_its_oxygens_on_Hf": 0.33}, "La": {"effective_coordination_number": 4.75, "oxygen_bond_angstrom": 2.409, "share_of_its_oxygens_on_Si": 0.5, "share_of_its_oxygens_on_Hf": 0.6}}, "Si_O_Si_bridges": 38, "oxygens_on_one_Si": 20, "O_O_bonds": 0}, "structure_from_the_learned_potentials": {"cell_angstrom": [10.5, 10.5, 29.0], "elements": "Si O O O O O O O O O Si Si O Si O O O O O Si O O Si Si Si O O Si O O O O O Si Si Si Si O O O Si O Si O O Si O Si O O O O O O O Si Si O O Si O Si Si O O Si O O O O O Si Hf Hf O Hf Hf O O O Hf O Hf O O O O O O O O O O O Hf Hf O O O O O O O O O O O Hf O O O Hf O Hf Hf O Hf O O Hf O Hf Hf O O Hf O O Hf O O Hf Hf O Hf O O O Hf O Hf O O Hf O O La O O O O O Ga O Ga O Ga Ga Ga O O La Ga O", "tags": "01001000000011111010000110011010001111010101011010101011001001100001111011121212221222222221112211222112122112121211121212221112211121211112122111111111111111111111", "positions_angstrom": [[1.001, 0.464, 6.384], [0.639, 8.952, 10.056], [0.733, 9.462, 5.757], [10.414, 1.648, 6.042], [2.644, 0.078, 11.905], [9.079, 9.995, 8.721], [3.467, 5.588, 7.596], [7.79, 6.24, 5.396], [2.524, 7.428, 5.771], [0.857, 7.606, 7.709], [3.625, 1.691, 6.847], [9.263, 5.832, 5.978], [8.534, 1.479, 13.93], [2.405, 2.715, 13.746], [7.475, 2.328, 10.289], [3.319, 7.478, 16.586], [10.465, 7.371, 12.328], [1.061, 4.887, 7.945], [1.285, 1.866, 12.976], [0.24, 6.236, 8.338], [2.949, 3.075, 7.334], [9.174, 3.035, 8.075], [0.988, 7.881, 6.106], [2.8, 8.504, 15.482], [3.808, 4.323, 11.285], [4.939, 6.402, 5.448], [7.831, 2.153, 6.018], [1.074, 0.573, 12.024], [0.387, 6.399, 9.948], [4.55, 7.909, 7.528], [4.876, 1.372, 10.453], [6.599, 3.22, 8.075], [0.977, 0.293, 7.99], [2.572, 4.368, 8.208], [7.364, 2.514, 13.639], [0.118, 10.31, 9.311], [0.769, 7.609, 10.979], [7.332, 9.003, 10.585], [10.41, 6.859, 5.386], [3.725, 2.162, 14.584], [3.802, 6.824, 6.563], [7.026, 6.708, 12.071], [9.294, 2.764, 6.452], [7.721, 3.915, 12.935], [5.089, 1.95, 6.18], [6.327, 7.818, 11.123], [3.038, 4.219, 9.826], [7.906, 3.385, 9.052], [8.047, 4.754, 9.902], [3.947, 0.714, 8.081], [6.289, 1.705, 12.597], [9.305, 6.053, 7.603], [0.408, 0.892, 10.519], [6.349, 5.993, 7.558], [3.029, 3.59, 12.507], [6.063, 2.253, 11.077], [7.565, 9.588, 9.052], [6.233, 4.165, 5.621], [4.142, 5.759, 11.891], [6.339, 5.727, 5.951], [6.504, 0.295, 8.826], [4.95, 0.32, 9.22], [1.698, 3.009, 16.619], [2.498, 0.951, 5.936], [7.126, 8.416, 8.033], [6.422, 2.822, 6.488], [9.533, 4.225, 5.726], [2.403, 7.726, 11.436], [5.744, 7.028, 9.83], [5.411, 3.78, 11.137], [4.434, 9.381, 9.643], [5.906, 7.376, 8.263], [1.698, 2.912, 19.466], [8.617, 2.809, 19.459], [6.764, 1.702, 19.601], [8.702, 7.044, 23.185], [5.36, 8.063, 19.482], [1.698, 8.299, 21.601], [3.509, 9.395, 19.89], [1.702, 0.324, 21.796], [3.451, 9.711, 22.085], [5.201, 8.299, 21.603], [4.932, 3.338, 16.095], [10.454, 5.895, 23.609], [3.451, 3.088, 23.556], [8.701, 5.572, 21.799], [10.451, 8.334, 23.558], [5.2, 3.048, 21.6], [6.947, 3.087, 23.555], [6.951, 8.337, 23.56], [3.452, 0.648, 23.609], [5.777, 6.713, 17.749], [3.401, 4.131, 19.933], [1.653, 9.433, 18.118], [3.452, 4.459, 22.085], [10.451, 9.709, 22.087], [3.699, 6.904, 19.386], [3.863, 8.301, 14.202], [10.452, 3.086, 23.554], [6.95, 0.647, 23.614], [1.702, 3.049, 21.6], [6.974, 9.521, 19.911], [5.045, 8.467, 11.985], [3.452, 5.897, 23.612], [5.069, 1.512, 17.477], [8.7, 8.299, 21.603], [5.203, 0.323, 21.795], [10.385, 0.232, 18.072], [5.244, 9.446, 17.965], [5.2, 5.573, 21.796], [10.221, 0.258, 16.126], [6.951, 9.71, 22.089], [0.046, 1.735, 19.532], [1.703, 7.044, 23.183], [5.055, 2.856, 19.482], [5.469, 4.161, 17.947], [6.897, 0.28, 18.148], [8.7, 0.323, 21.8], [8.473, 4.392, 18.188], [5.202, 1.794, 23.183], [7.108, 6.925, 19.809], [8.701, 1.795, 23.185], [5.201, 7.044, 23.185], [6.95, 5.898, 23.609], [4.632, 5.18, 15.683], [3.43, 0.056, 18.106], [1.699, 6.194, 18.095], [10.452, 0.647, 23.61], [1.702, 1.796, 23.183], [10.474, 6.984, 19.77], [10.262, 9.553, 19.897], [1.853, 7.887, 19.445], [6.95, 4.46, 22.084], [10.496, 4.246, 19.976], [10.452, 4.46, 22.084], [8.907, 6.865, 17.684], [6.836, 4.144, 20.054], [8.854, 8.757, 14.6], [8.774, 8.144, 19.501], [1.704, 5.574, 21.793], [10.303, 5.511, 18.358], [3.447, 8.338, 23.555], [8.7, 3.048, 21.601], [3.783, 5.832, 17.523], [6.423, 2.639, 14.966], [1.77, 1.551, 17.42], [5.056, 0.207, 14.555], [3.08, 3.712, 17.152], [1.328, 8.243, 14.942], [6.967, 10.286, 15.885], [3.347, 1.593, 19.497], [0.613, 3.743, 17.558], [8.768, 0.115, 15.107], [8.491, 9.375, 17.86], [3.415, 9.235, 11.054], [8.605, 1.43, 17.96], [10.485, 8.553, 13.748], [6.917, 5.402, 18.655], [3.792, 7.216, 12.775], [1.535, 3.296, 15.031], [3.311, 10.012, 15.959], [7.474, 7.876, 16.235], [7.328, 5.006, 11.55], [0.121, 10.079, 12.797]]}, "structure_after_r2SCAN": {"cell_angstrom": [10.5, 10.5, 29.0], "elements": "Si O O O O O O O O O Si Si O Si O O O O O Si O O Si Si Si O O Si O O O O O Si Si Si Si O O O Si O Si O O Si O Si O O O O O O O Si Si O O Si O Si Si O O Si O O O O O Si Hf Hf O Hf Hf O O O Hf O Hf O O O O O O O O O O O Hf Hf O O O O O O O O O O O Hf O O O Hf O Hf Hf O Hf O O Hf O Hf Hf O O Hf O O Hf O O Hf Hf O Hf O O O Hf O Hf O O Hf O O La O O O O O Ga O Ga O Ga Ga Ga O O La Ga O", "tags": "01001000000011111010000110011010001111010101011010101011001001100001111011121212221222222221112211222112122112121211121212221112211121211112122111111111111111111111", "positions_angstrom": [[1.001, 0.464, 6.384], [0.696, 8.954, 10.013], [0.733, 9.462, 5.757], [10.414, 1.648, 6.042], [2.566, 0.012, 11.911], [9.079, 9.995, 8.721], [3.467, 5.588, 7.596], [7.79, 6.24, 5.396], [2.524, 7.428, 5.771], [0.857, 7.606, 7.709], [3.625, 1.691, 6.847], [9.263, 5.832, 5.978], [8.409, 1.852, 14.007], [2.157, 2.938, 13.434], [7.457, 2.363, 10.293], [2.804, 7.812, 16.591], [10.177, 7.482, 12.182], [1.061, 4.887, 7.945], [1.194, 2.027, 12.57], [0.24, 6.236, 8.338], [2.949, 3.075, 7.334], [9.174, 3.035, 8.075], [0.988, 7.881, 6.106], [2.367, 8.608, 15.284], [3.807, 4.449, 11.184], [4.939, 6.402, 5.448], [7.831, 2.153, 6.018], [0.996, 0.598, 11.899], [0.333, 6.392, 9.936], [4.55, 7.909, 7.528], [4.886, 1.334, 10.486], [6.599, 3.22, 8.075], [0.977, 0.293, 7.99], [2.572, 4.368, 8.208], [7.205, 2.802, 13.63], [0.114, 10.285, 9.268], [0.661, 7.613, 10.963], [7.267, 9.06, 10.59], [10.41, 6.859, 5.386], [3.426, 2.298, 14.252], [3.802, 6.824, 6.563], [6.999, 6.819, 12.072], [9.294, 2.764, 6.452], [7.678, 4.099, 12.811], [5.089, 1.95, 6.18], [6.243, 7.895, 11.142], [3.01, 4.259, 9.776], [7.906, 3.385, 9.052], [8.052, 4.797, 9.823], [3.947, 0.714, 8.081], [6.196, 1.87, 12.612], [9.305, 6.053, 7.603], [0.373, 0.906, 10.401], [6.349, 5.993, 7.558], [2.839, 3.924, 12.357], [6.028, 2.318, 11.061], [7.565, 9.588, 9.052], [6.233, 4.165, 5.621], [4.256, 5.881, 11.734], [6.339, 5.727, 5.951], [6.504, 0.295, 8.826], [4.941, 0.304, 9.235], [1.179, 3.172, 16.173], [2.498, 0.951, 5.936], [7.126, 8.416, 8.033], [6.422, 2.822, 6.488], [9.533, 4.225, 5.726], [2.27, 7.649, 11.491], [5.735, 7.068, 9.832], [5.33, 3.803, 11.022], [4.382, 9.377, 9.664], [5.906, 7.376, 8.263], [1.211, 3.101, 18.949], [8.129, 2.964, 18.924], [6.285, 1.876, 19.08], [8.172, 7.203, 22.645], [4.839, 8.242, 18.947], [1.169, 8.458, 21.061], [3.026, 9.518, 19.355], [1.172, 0.483, 21.255], [2.921, 9.87, 21.544], [4.671, 8.458, 21.063], [4.47, 3.526, 15.684], [9.925, 6.054, 23.068], [2.921, 3.247, 23.016], [8.172, 5.731, 21.259], [9.922, 8.493, 23.017], [4.67, 3.207, 21.059], [6.418, 3.246, 23.015], [6.421, 8.496, 23.02], [2.923, 0.807, 23.069], [5.27, 6.89, 17.237], [2.9, 4.314, 19.402], [1.138, 9.633, 17.715], [2.922, 4.618, 21.544], [9.922, 9.868, 21.547], [3.23, 6.986, 19.024], [3.587, 8.284, 14.157], [9.922, 3.245, 23.014], [6.421, 0.806, 23.074], [1.172, 3.208, 21.059], [6.431, 9.688, 19.389], [4.942, 8.489, 12.029], [2.922, 6.056, 23.072], [4.574, 1.761, 17.02], [8.171, 8.458, 21.063], [4.674, 0.482, 21.255], [9.914, 0.396, 17.623], [4.731, 9.672, 17.441], [4.67, 5.732, 21.256], [9.836, 0.058, 15.704], [6.421, 9.869, 21.549], [-0.454, 1.947, 19.034], [1.173, 7.203, 22.643], [4.558, 3.013, 18.978], [4.906, 4.41, 17.485], [6.377, 0.454, 17.64], [8.171, 0.482, 21.26], [7.942, 4.548, 17.663], [4.672, 1.954, 22.643], [6.587, 7.093, 19.311], [8.171, 1.954, 22.644], [4.671, 7.204, 22.645], [6.42, 6.057, 23.069], [3.868, 5.352, 15.205], [2.911, 0.23, 17.633], [1.218, 6.223, 17.641], [9.922, 0.806, 23.07], [1.173, 1.955, 22.642], [9.979, 7.202, 19.169], [9.624, 9.778, 19.359], [1.416, 7.986, 18.91], [6.42, 4.619, 21.544], [9.963, 4.437, 19.431], [9.923, 4.619, 21.544], [8.362, 7.002, 17.142], [6.315, 4.306, 19.517], [8.356, 8.921, 14.108], [8.233, 8.31, 18.96], [1.174, 5.733, 21.253], [9.77, 5.666, 17.818], [2.918, 8.497, 23.014], [8.171, 3.208, 21.061], [3.239, 5.909, 17.184], [6.201, 3.218, 14.826], [1.211, 1.7, 16.925], [4.534, 0.195, 14.025], [2.54, 3.809, 16.817], [0.971, 8.161, 14.676], [6.439, 10.492, 15.306], [2.824, 1.757, 19.011], [0.008, 3.902, 16.974], [8.317, 0.223, 14.783], [7.836, 9.479, 17.302], [3.294, 9.132, 11.02], [8.128, 1.56, 17.42], [10.108, 8.689, 13.595], [6.425, 5.596, 18.156], [3.645, 7.094, 12.839], [1.177, 3.51, 14.594], [2.762, 10.194, 15.506], [6.928, 7.971, 15.697], [7.399, 5.186, 11.449], [-0.013, 10.209, 12.702]]}, "run_times": ["melt and quench of 2 cells with the learned potential PET-MAD, 64 runs (164 atoms): 2,254 to 5,695 s each on 4 vCPUs (AMD EPYC, Intel Xeon).", "r²SCAN relaxation, 128 runs (164 atoms): 129 to 1,368 s each on 16 vCPUs (AMD EPYC, Intel Xeon).", "HSE06 single point, 4 runs (164 atoms): 398 to 776 s each on 16 vCPUs (AMD EPYC)."]}